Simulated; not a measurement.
{"formula": "NiAu14Sn", "space_group": "Amm2", "property": "orbital make-up of the electronic states", "method": {"name": "r²SCAN, with Löwdin's projections of the states", "program": "our DFT code", "known_error": "In our tests on 61 crystals, our DFT code and VASP agreed within 0.05 eV on a centre and 1 point on a share nine times in ten, but another choice of orbitals often changes a share by 10 to 60% of itself, and typically moves a centre by 0.1 eV, or by 0.3 for an early metal's d and 0.7 for a metal's p."}, "notes": ["Our DFT code projects the states on free atoms' orbitals, made orthogonal by Löwdin's method, and our own script averages over energy, so counts and shares are approximate.", "A shell's centre is the mean energy of the middle 80% of its filled states, over all its element's atoms, and its marks are the means around their 10% and 90% points. Its count includes its share of the bonds, so a formally empty shell has one too.", "Energies are from the Fermi level, and states are counted down to −12 eV, or −17 for Sn 5s and Sn 5p. A shell may have gaps between its marks, so its centre is a mean and needn't be a level. Weight in a distant band can pull a mark far out, and the centre too.", "Densities of states are of both spins, and are converged to about 5%, except beside narrow peaks and in dips. Those at the Fermi level are averaged over about 0.1 eV, so beside a steep edge they take in its tail.", "These states are calculated without spin–orbit coupling, which would split Au 5d and Sn 5p."], "caution": "Some of these results are doubtful; see the notes after them.", "values": {"filled_shells": {"Ni 3d": {"electrons_per_atom": 9.0, "centre_eV": -1.04, "lower_mark_eV": -2.5, "upper_mark_eV": -0.5}, "Au 5d": {"electrons_per_atom": 9.8, "centre_eV": -4.41, "lower_mark_eV": -6.4, "upper_mark_eV": -2.4}, "Sn 5s": {"electrons_per_atom": 1.6, "centre_eV": -7.84, "lower_mark_eV": -10.4, "upper_mark_eV": -1.5}, "Sn 5p": {"electrons_per_atom": 2.9, "centre_eV": -4.54, "lower_mark_eV": -7.6, "upper_mark_eV": -0.7}}, "states_at_the_fermi_level_per_eV_per_atom": 0.36, "mean_states_per_eV_per_atom_in_ranges_from_the_fermi_level": {"−1.5 to 0 eV": 0.62, "−0.3 to 0 eV": 0.35, "0 to 0.3 eV": 0.35, "0 to 1.5 eV": 0.3}, "shares_at_the_fermi_level_percent": {"Au 5d": 24, "Ni 3d": 18, "Sn 5p": 9, "Sn 5s": 2, "the rest": 48}, "states_at_the_fermi_level_per_eV_per_atom_of_its_element": {"Ni 3d": 1.03, "Au 5d": 0.099, "Sn 5s": 0.096, "Sn 5p": 0.52}}, "structure": {"cell": {"a": 9.596, "b": 5.75, "c": 10.092}, "sites": [["Ni", "2a", 0, 0, 0], ["Au", "2b", 0.5, 0, 0.1601], ["Au", "2b", 0.5, 0, 0.6615], ["Au", "4c", 0.244, 0, 0.832], ["Au", "4c", 0.2552, 0, 0.3282], ["Au", "4d", 0, 0.2472, 0.2509], ["Au", "4e", 0.5, 0.2486, 0.9124], ["Au", "8f", 0.2436, 0.2464, 0.0784], ["Sn", "2a", 0, 0, 0.4989]], "relaxed_in": "r²SCAN", "starting_structure": "a calculated one from the Alexandria database"}, "ground_state": {"method": "r²SCAN", "program": "our DFT code", "energy_above_hull_meV_per_atom": 55, "magnetic_order": "none"}, "notes_on_the_results": {"notes": ["Within 1.5 eV of the Fermi level the density of states, per eV and atom and averaged over about 0.1 eV, is highest (1.07) at −1.05 eV. It stays above half of that from −1.48 to −0.58 eV. Within 1.5 eV of the Fermi level it is lowest (0.25) at +1.20 eV.", "The rest of the states lies in shells that aren't named, such as most elements' outer s, or in no orbital, as between the atoms. At the Fermi level it is so large that the named shells are a poor description. Most metals' empty p shells aren't projected on, so their neighbours' counts and shares take in part of that weight."]}, "run_times": {"this_property": ["Our DFT code, r²SCAN single point with density of states (16 atoms, 196 k-points, 1,183-point k-mesh for the density of states): 2.8 min on 16 vCPUs (Intel Xeon)."]}}